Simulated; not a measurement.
{"formula": "K4Ge(P2S6)2", "space_group": "C2/c", "property": "relaxed structure and ground state", "method": {"name": "r²SCANh", "program": "dft", "in_general": "The crystal is relaxed with density functional theory in a plane-wave PAW code, using r²SCANh, a hybrid of r²SCAN with a tenth of exact exchange, with spin. DFT starts from a learned potential's guess (PET-MAD or PET-OMat) where that lies near the starting structure, and from the starting structure too where the guess goes far. A few collinear magnetic orders are tried wherever a moment survives, and the relaxation keeps the starting symmetry unless such an order lowers it. All this is at 0 K, for perfectly ordered crystals, without zero-point energy, spin–orbit coupling, a Hubbard U or long-range dispersion forces. Here r²SCAN relaxes each crystal first and searches its magnetic orders. r²SCANh then relaxes it again on a coarser k-mesh, and its energy is corrected to the usual mesh by the change that r²SCAN shows between the two. That leaves an error of about 2 meV per atom in an insulator, and up to 20 in a metal. Where both functionals give a crystal no moments and a gap of over 0.15 eV, and r²SCAN shows that the coarser mesh displaces its structure, that is corrected in the same way."}, "values": {"volume_Å3_per_atom": 26.78, "density_g_per_cm3": 2.18, "formation_energy_eV_per_atom": -0.806, "band_gap_eV": 3.24, "least_direct_gap_eV": 3.3, "magnetic_order": "none"}, "structure": {"cell": {"a": 12.318, "b": 7.946, "c": 23.382, "beta": 100.59}, "sites": [["K", "8f", 0.1014, 0.0825, 0.183], ["K", "8f", 0.1863, 0.4798, 0.5444], ["Ge", "4e", 0, 0.5386, 0.25], ["P", "8f", 0.0978, 0.291, 0.8743], ["P", "8f", 0.1465, 0.4356, 0.3831], ["S", "8f", 0.0391, 0.3062, 0.418], ["S", "8f", 0.062, 0.3245, 0.6799], ["S", "8f", 0.0784, 0.2114, 0.9508], ["S", "8f", 0.1404, 0.376, 0.2919], ["S", "8f", 0.1933, 0.162, 0.8303], ["S", "8f", 0.1974, 0.0764, 0.5783]], "relaxed_in": "r²SCANh", "starting_structure": "a measured one from the Crystallography Open Database", "before_relaxation": {"space_group": "C2/c", "cell": {"a": 12.169, "b": 7.838, "c": 23.185, "beta": 100.19}, "sites": [["K", "8f", 0.0974, 0.0821, 0.1841], ["K", "8f", 0.1862, 0.4786, 0.5458], ["Ge", "4e", 0, 0.5367, 0.25], ["P", "8f", 0.0955, 0.2906, 0.874], ["P", "8f", 0.1473, 0.4357, 0.3834], ["S", "8f", 0.0406, 0.3019, 0.4192], ["S", "8f", 0.0655, 0.3275, 0.6797], ["S", "8f", 0.0764, 0.2097, 0.9511], ["S", "8f", 0.1413, 0.3722, 0.2922], ["S", "8f", 0.1899, 0.159, 0.8285], ["S", "8f", 0.1951, 0.0711, 0.5783]]}}, "measured": ["Measured at an unlisted temperature: a = 12.169 Å, b = 7.838 Å, c = 23.185 Å and β = 100.19° (Morris et al., Journal of the American Chemical Society, 2012; COD 4119038). The relaxed volume is 3.4% larger. In the measured cell, the relaxed fractional coordinates put every atom within 0.06 Å of its measured place."], "notes_on_the_results": {"notes": ["Relaxed K₄Ge(P₂S₆)₂: space group C2/c, 42 atoms in the primitive cell, 26.78 Å³ per atom, 2.18 g/cm³", "Neighbours: K1 has 8 S at 3.17 to 3.94 Å [2 more S at 4.08 to 4.20 Å]. K2 has 10 S at 3.30 to 4.04 Å [2 more S at 4.80 to 4.92 Å]. Ge has 4 S (2 at 2.22 and 2 at 2.24 Å) [GeS₄ tetrahedron, angles 105 to 121°]. P1 and P2 have 3 S at 1.95 to 2.17 Å and 1 P at 2.25 Å. S1 and S6 have 1 P at 1.97 Å and 3 K at 3.17 to 3.50 Å. S2 has 1 P at 2.15 Å, 1 Ge at 2.22 Å (P–S–Ge 95°) and 2 K at 3.27 and 3.96 Å. S3 and S5 have 1 P at 1.95 to 1.98 Å and 3 K (2 at 3.30 to 3.42 and 1 at 3.92 to 3.94 Å). S4 has 1 P at 2.17 Å, 1 Ge at 2.24 Å (P–S–Ge 101°) and 3 K (1 at 3.42, 1 at 3.53 and 1 at 3.91 Å). The shortest K–P distance is 3.73 Å.", "Formation energy: −0.806 eV per atom, from bcc K (space group Im-3m), Ge (space group Fd-3m), black P (space group Cmce; measured enthalpies usually start from red P or else from white P, which lies higher) and orthorhombic S₈ (space group Fddd).", "Magnetism: no moments.", "r²SCAN had relaxed the crystal to 26.76 Å³ per atom.", "Band gap (r²SCANh): 3.24 eV, indirect, from a point near k = (0.46, 0.04, −0.63) to a point near k = (0, 0.17, 0). At their nearest, the two edges' k-points lie 0.28 Å⁻¹ apart. The least direct gap is 3.30 eV, at Γ. On this structure r²SCAN's gap is 2.60 eV, and its least direct gap is 2.64 eV. Here k is in the reciprocal axes of the conventional cell."]}, "run_times": {"this_calculation": ["The learned potential PET-MAD, first guess at the structure, which DFT may not use (42 atoms): 14 s on 4 vCPUs (AMD EPYC).", "r²SCAN single point, 3 runs (42 atoms): from 13 s (36 k-points) to 22 s (12 k-points, spin-polarised) on 16 vCPUs (AMD EPYC), summing to 50 s.", "r²SCAN single point (42 atoms, 9 k-points): 17 s on 4 vCPUs (AMD EPYC).", "r²SCAN relaxation (42 atoms, 12 k-points, 6 steps): 21 s on 16 vCPUs (AMD EPYC).", "r²SCANh relaxation (42 atoms, 9 k-points, 9 steps): 1.7 min on 32 vCPUs (AMD EPYC).", "r²SCAN single point with band energies, 2 runs (42 atoms, 12 k-points): 16 s (bands at 25 k-points) and 81 s (bands at 37 k-points) on 16 vCPUs.", "r²SCANh single point with band energies (42 atoms, 9 k-points, bands at 2 k-points): 62 s on 32 vCPUs (Intel Xeon).", "Together these used 2.3 vCPU-hours."]}}